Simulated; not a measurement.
{"formula": "BaSrAl2Si2", "space_group": "P-3m1", "property": "optical response and colour of a metal", "method": {"name": "r²SCAN", "program": "dft", "known_error": "In our tests on 21 metals, its reflectance near 633 nm missed the measured one by 4 percentage points in the median, but by 19 to 28 in copper, TiN and AuAl₂, and in an earlier test by 38 in VN."}, "notes": ["The spectrum is that of independent particles, without local fields or spin–orbit coupling. The free electrons' damping isn't calculated, but taken as 0.1 eV. The transitions between bands are smeared by 0.1 eV, and their lifetimes, which would smooth peaks and dips, are left out.", "A reflectance is a flat surface's at normal incidence, and the colour is that of its mirror reflection in daylight. They and ε are means over polarisations. The film is free-standing and has that mean ε, and the sunlight is AM1.5G. The sphere is far smaller than the wavelength, and a value for a range is a mean over photon energy. The dip is the lowest clear local minimum from 390 to 750 nm, and its place is only rough.", "The lowest plasmon is taken as the first energy at which ε₁ rises through zero with an ε₂ under 2, or under 5 if that zero is sharp. The strongest peak of energy loss can lie far higher. Over 8 eV ε₁ often grazes zero, so the plasmon can be many eV wide, and another zero could have counted. Its energy hasn't been tested against measurement."], "structure": {"cell": {"a": 4.269, "c": 10.034}, "sites": [["Ba", "1a", 0, 0, 0], ["Sr", "1b", 0, 0, 0.5], ["Al", "2d", "1/3", "2/3", 0.2564], ["Si", "2d", "1/3", "2/3", 0.7343]], "relaxed_in": "r²SCAN", "starting_structure": "a calculated one from the Alexandria database"}, "values": {"unscreened_plasma_energy_of_free_electrons_eV": 3.51, "least_unscreened_plasma_energy_over_polarisations_eV": 2.56, "polarisation_of_plasmon_and_onset": "across c", "lowest_plasmon_eV": 11.73, "interband_onset_eV": null, "reflectance_percent": {"450 nm": 40, "550 nm": 37, "633 nm": 33, "650 nm": 31}, "permittivity_at_633_nm": {"ε1": 11, "ε2": 6.6}, "dip_in_reflectance": {"wavelength_nm": 740, "reflectance_percent": 26}, "interband_ε2": {"0.5 eV": 7.1, "0.75 eV": 7.9, "1 eV": 11, "1.25 eV": 7.6, "1.5 eV": 5.4, "2 eV": 7.3, "3 eV": 13, "5 eV": 7.4}, "colour_CIELAB": {"L*": 67, "a*": -2, "b*": -4, "C*": 5}, "sunlight_absorbed_by_an_opaque_piece_percent": 60, "daylight_through_a_10_nm_film_percent": 39, "width_of_hyperbolic_range_eV": 0.11, "absorption_of_a_small_sphere_in_water_um2_per_um3": {"400 to 700 nm": 10, "700 to 1350 nm": 11}, "mean_interband_ε2_from_800_to_2500_nm": 8.2}, "ground_state": {"method": "r²SCAN", "program": "dft", "energy_above_hull_meV_per_atom": 1, "magnetic_order": "none"}, "notes_on_the_results": {"notes": ["The free electrons' plasma energy is 3.51 eV (3.9 across c and 2.6 along c). The plasmon is given for light polarised across c, where the crystal conducts best. That polarisation's ε₁ first rises through zero at 1.19 eV, but with an ε₂ of 5.3 that is too damped to count as a plasmon. The lowest zero that is sharp, or has little loss, is the plasmon at 11.73 eV. By axis, the lowest plasmons are: none under 8 eV (a zero at 1.19 eV is too damped) across c and 0.59 eV along c.", "Up to 8 eV, the mean ε₂ of the transitions between bands has local peaks of 12 at 1.0 eV, 15 at 2.6 eV and 16 at 3.3 eV. For light polarised across c, the ε₂ of the transitions between bands is already over 1 at 0.3 eV, the lowest energy that is looked at, so no onset is given. A clear window, in which it stays under 1 just above the plasmon, is looked for only where the plasmon lies under 5 eV.", "At 633 nm, depending on the polarisation, it reflects 36% across c and 27% along c, a contrast of 9 points.", "Between 0.5 and 5 eV, a small sphere of it in water absorbs with its most prominent peak at 1.14 eV, where its cross-section for each volume is 15 μm² per μm³ and ε is −1.6 + 5.8i for the polarisation that absorbs most. By 5 eV that cross-section has risen further, to 69. The sphere's plasmon needs ε₁ near −3.5 and a small ε₂.", "From 0.64 eV to 0.75 eV the crystal is hyperbolic: ε₁ is negative for one polarisation and positive for another, and in both larger in size than ε₂. The loss matters least at 0.68 eV, where ε is −18 + 10i across c and 9.0 + 6.7i along c. Its lower end is set by the positive ε₁, and just beyond it ε is 4.6 + 5.2i along c. Its upper end is set by the negative ε₁, and just beyond it ε is −10 + 11i across c."]}, "run_times": {"this_property": ["r²SCAN single point with independent-particle optics (6 atoms, 450 k-points, 54 empty bands, k·p interpolation between the k-points): 3.1 min on 4 vCPUs (AMD EPYC)."]}}